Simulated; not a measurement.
{"formula": "MnFe2", "space_group": "C2/m", "property": "orbital make-up of the electronic states", "method": {"name": "r²SCAN, with Löwdin's projections of the states", "program": "our DFT code", "known_error": "In our tests on 61 crystals, our DFT code and VASP agreed within 0.05 eV on a centre and 1 point on a share nine times in ten, but another choice of orbitals often changes a share by 10 to 60% of itself, and typically moves a centre by 0.1 eV, or by 0.3 for an early metal's d and 0.7 for a metal's p."}, "notes": ["Our DFT code projects the states on free atoms' orbitals, made orthogonal by Löwdin's method, and our own script averages over energy, so counts and shares are approximate.", "A shell's centre is the mean energy of the middle 80% of its filled states, over all its element's atoms, and its marks are the means around their 10% and 90% points. Its count includes its share of the bonds, so a formally empty shell has one too.", "Energies are from the Fermi level, and states are counted down to −12 eV. A shell may have gaps between its marks, so its centre is a mean and needn't be a level. Weight in a distant band can pull a mark far out, and the centre too.", "Densities of states are of both spins, and are converged to about 5%, except beside narrow peaks and in dips. Those at the Fermi level are averaged over about 0.1 eV, so beside a steep edge they take in its tail.", "The rest of the states lies in shells that aren't named, such as most elements' outer s, or in no orbital, as between the atoms. Most metals' empty p shells aren't projected on, so their neighbours' counts and shares take in part of that weight.", "The remaining notes are on the crystal's structure and ground state.", "r²SCAN puts the magnetic metals Cr, Fe and Co too low in energy beside many of their compounds, so one that has been made can seem unstable, most of all where that element is among its competing phases.", "r²SCAN can give a metal moments that are too large, or that the real one lacks, and can choose the wrong order.", "r²SCAN's large moments on Mn made several metals' volumes over 5% too large in our tests."], "caution": "The crystal's structure or ground state is in some doubt; see the notes after the results.", "structure": {"cell": {"a": 9.066, "b": 2.895, "c": 5.962, "beta": 109.28}, "sites": [["Mn", "4i", 0.3284, 0, 0.168], ["Fe", "2a", 0, 0, 0], ["Fe", "2c", 0, 0, 0.5], ["Fe", "4i", 0.3443, 0, 0.6688]], "relaxed_in": "r²SCAN", "starting_structure": "a calculated one from the Alexandria database"}, "values": {"filled_shells": {"Mn 3d": {"electrons_per_atom": 5.7, "centre_eV": -2.78, "lower_mark_eV": -4.5, "upper_mark_eV": -0.9}, "Fe 3d": {"electrons_per_atom": 6.8, "centre_eV": -2.65, "lower_mark_eV": -4.7, "upper_mark_eV": -0.9}}, "states_at_the_fermi_level_per_eV_per_atom": 0.57, "mean_states_per_eV_per_atom_in_ranges_from_the_fermi_level": {"−1.5 to 0 eV": 1.14, "−0.3 to 0 eV": 0.56, "0 to 0.3 eV": 0.76, "0 to 1.5 eV": 0.89}, "shares_at_the_fermi_level_percent": {"Fe 3d": 55, "Mn 3d": 24, "the rest": 21}, "states_at_the_fermi_level_per_eV_per_atom_of_its_element": {"Mn 3d": 0.41, "Fe 3d": 0.47}}, "ground_state": {"method": "r²SCAN", "program": "our DFT code", "energy_above_hull_meV_per_atom": 98, "magnetic_order": "antiferromagnetic"}, "notes_on_the_results": {"notes": ["Within 1.5 eV of the Fermi level the density of states, per eV and atom and averaged over about 0.1 eV, is highest (1.88) at −1.30 eV. Within 1.5 eV of the Fermi level it is lowest (0.54) at −0.15 eV.", "The remaining notes are on the crystal's structure and ground state.", "The crystal's relaxation moved far from the starting structure.", "The crystal's relaxation began in space group Cm with 6 atoms in the primitive cell, and ended within 0.03 Å of the higher symmetry of space group C2/m."]}, "run_times": {"this_property": ["Our DFT code, r²SCAN single point with density of states (12 atoms, 336 k-points, 2,208-point k-mesh for the density of states, spin-polarised): 3.2 min on 16 vCPUs (Intel Xeon)."]}}